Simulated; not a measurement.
{"reaction": "PCl2(NHMe) → PCl2 + NHMe", "what": "Loss of NHMe from dichloro(methylamino)phosphine as a radical, in the gas", "ligands": {"NHMe": "methylamido"}, "about": "Each species is calculated as one uncharged molecule in vacuum, in its lowest form found, whatever its form in a real solid, liquid or vapour. Molecules are chosen to fill series, and some have never been made.", "series": ["Loss of NHMe from MCl2(NHMe) as a radical, in the gas", "Loss of X from PCl2X as a radical, in the gas", "Loss of NHMe from P(NHMe)Z2 as a radical, in the gas"], "method": {"program": "The DFT code, in Gaussian basis sets, with all electrons and scalar relativity (X2C).", "structures": "Shapes, conformers and spins were searched with the learned potential OrbMol-v2. The lowest few of each spin were then relaxed in PBE0-D3(BJ), which also gave the harmonic vibrations. That used x2c-TZVPPall on C and H, and the energies' basis on other atoms.", "energies": "Single points on those structures, each with a search for lower electronic states, in x2c-TZVPPall (quadruple zeta from K on) with added diffuse functions, and with no counterpoise correction. Open shells are unrestricted, and so is a singlet where that lowers it. Each species has the spin that is lowest in ωB97M-V, which is the main method. ωB97M(2) is a double hybrid.", "CCSD(T)": "On restricted Hartree–Fock orbitals, in x2c-TZVPPall, plus MP2's change on going to x2c-QZVPPall with added diffuse functions. Hf to Hg instead have cc-pwCVTZ-PP and cc-pwCVQZ-PP, with core potentials. The valence is correlated, with any shells just under it, and the rest is frozen. It isn't extrapolated to a complete basis.", "thermal_terms": "An ideal gas at 1 bar, of rigid rotors with PBE0-D3(BJ)'s unscaled harmonic vibrations. The entropy of modes under about 100 cm⁻¹ is damped by Grimme's formula. Only one conformer counts, so entropies and free energies of floppy molecules are rough. All the methods share these terms, and the spin–orbit shift.", "charges_and_bond_orders": "Intrinsic charges and spin populations come from the DFT code's own form of intrinsic atomic orbitals, and bond orders are Wiberg–Mayer indices in similar orbitals.", "spin_orbit_coupling": "Only degenerate radicals' first-order lowering is counted, from their PBE0 orbitals, or for a free atom from the DFT code's built-in PBE atom."}, "check_against_measurements": "This reaction counts as unchecked, as the check had too few cases like it. On 36 measured main-group bond enthalpies (nearly all to H, halogens or alkyls, and none of them to Ga or In), ωB97M-V is off by a mean of 10 kJ/mol (3.1%), and passes the marks that were set beforehand.", "check_of_the_search": "Of 139 random reactions that were searched again, with 2.5 times the effort and other random starts, 0 of 263 species and 2 of 32 saddles came out over 4 kJ/mol lower. The largest fall in a barrier was 41 kJ/mol (13%). The reaction enthalpies moved by a mean of 0.1 kJ/mol (0.04%). That leaves out 1 whose repeat hadn't ended.", "products_less_reactants": {"enthalpy_at_298_K_kJ_per_mol": {"ωB97M-V": 328.5, "PBE0-D3(BJ)": 311.5, "r²SCAN-D4": 297.1, "ωB97M(2)": 331.9, "CCSD(T)": 323.2}, "agreement": "The 5 values agree on its sign. They span 35 kJ/mol, or 11% of ωB97M-V's.", "its_parts_kJ_per_mol": {"ωB97M-V electronic energy": 343.2, "spin–orbit shift": 0.0, "PBE0-D3(BJ) zero-point energy": -17.5, "heating to 298 K": 2.9}, "PBE0-D3(BJ)_entropy_at_298_K_J_per_mol_K": 173, "ωB97M-V_Gibbs_energy_at_1_bar_kJ_per_mol": {"298 K": 277, "500 K": 241, "700 K": 206}, "D3(BJ)_dispersion's_part_of_PBE0's_value_kJ_per_mol": 11.2}, "the_broken_bond_in_PBE0-D3(BJ)": {"ligand": "NHMe", "distances_Å": {"P–N": 1.654}, "bond_order": 1.05, "relaxed_force_constant_N_per_m": 433, "ligand's_intrinsic_charge_e": -0.2, "ligand's_Bader_charge_e": -0.65, "electronic_energy_to_part_the_unrelaxed_fragments_kJ_per_mol": 339, "their_relaxation_afterwards_kJ_per_mol": {"the rest": -6, "the ligand": -9}}, "ceilings_on_the_rate": {"method": "A rough ceiling, as no path was searched: the equilibrium constant, times the rate at which the two products would rejoin if every collision of hard spheres 5 Å across did so, and at most kT/h. A barrier to rejoining, a change of spin or the need to line up makes the real rate lower, perhaps by powers of ten. It's the forward rate alone, in the high-pressure limit, so a small molecule at a reactor's pressure can be far slower, and a surface far faster. The rates aren't checked against measurements, and an error of 10 kJ/mol changes one 8-fold at 300 °C. The methods share their entropies, whose error can be tenfold too, and isn't in the spread.", "200 °C": {"log10_of_the_rate_per_s": {"ωB97M-V": -17.2, "PBE0-D3(BJ)": -15.4, "r²SCAN-D4": -13.8, "ωB97M(2)": -17.6, "CCSD(T)": -16.6}, "spread_across_methods_in_powers_of_ten": 3.8, "in_ωB97M-V": {"set_by": "the products' parting", "ΔH_kJ_per_mol": 327, "log10_of_the_prefactor_of_exp(−ΔH/RT)_per_s": 18.9}}, "300 °C": {"log10_of_the_rate_per_s": {"ωB97M-V": -10.9, "PBE0-D3(BJ)": -9.4, "r²SCAN-D4": -8.1, "ωB97M(2)": -11.3, "CCSD(T)": -10.5}, "spread_across_methods_in_powers_of_ten": 3.2, "in_ωB97M-V": {"set_by": "the products' parting", "ΔH_kJ_per_mol": 326, "log10_of_the_prefactor_of_exp(−ΔH/RT)_per_s": 18.8}}, "400 °C": {"log10_of_the_rate_per_s": {"ωB97M-V": -6.5, "PBE0-D3(BJ)": -5.2, "r²SCAN-D4": -4.1, "ωB97M(2)": -6.8, "CCSD(T)": -6.1}, "spread_across_methods_in_powers_of_ten": 2.7, "in_ωB97M-V": {"set_by": "the products' parting", "ΔH_kJ_per_mol": 325, "log10_of_the_prefactor_of_exp(−ΔH/RT)_per_s": 18.7}}}, "species": [{"species": "PCl2(NHMe)", "name": "dichloro(methylamino)phosphine", "formula": "CH4Cl2NP", "spin": "singlet", "starts_relaxed": {"by the learned potential": 24, "by DFT, until clearly higher": 2}, "in_PBE0-D3(BJ)": {"bonds_to_the_centre": [{"ligand": "Cl", "count": 1, "distances_Å": {"P–Cl": 2.092}, "bond_order": 0.83, "relaxed_force_constant_N_per_m": 193, "ligand's_intrinsic_charge_e": -0.32}, {"ligand": "Cl", "count": 1, "distances_Å": {"P–Cl": 2.069}, "bond_order": 0.88, "relaxed_force_constant_N_per_m": 211, "ligand's_intrinsic_charge_e": -0.28}, {"ligand": "NHMe", "count": 1, "distances_Å": {"P–N": 1.654}, "bond_order": 1.05, "relaxed_force_constant_N_per_m": 433, "ligand's_intrinsic_charge_e": -0.2}], "angles_degrees": {"Cl–P–Cl": [97], "Cl–P–N": [101, 104]}, "centre's_charge_e": {"intrinsic": 0.81, "Bader": 1.81}, "dipole_moment_D": 3.11, "highest_filled_level_eV": -7.7, "orbital_gap_eV": 6.83, "zero_point_energy_kJ_per_mol": 153.7, "entropy_at_298_K_J_per_mol_K": 359, "strongest_harmonic_infrared_bands_[cm⁻¹,km/mol]": [[473, 165], [535, 45], [790, 60], [1155, 59], [3622, 56]], "atoms_Å": "P 0.000 0.000 0.000; Cl 0.031 1.868 0.940; Cl 1.792 -0.704 0.758; C 1.529 1.191 -2.001; N 0.443 0.340 -1.557; H 1.274 2.252 -1.934; H 1.785 0.948 -3.032; H 2.404 1.005 -1.381; H -0.325 0.237 -2.203"}}, {"species": "PCl2", "name": "phosphorus dichloride", "formula": "Cl2P", "spin": "doublet", "⟨S²⟩_in_ωB97M-V": 0.753, "starts_relaxed": {"by the learned potential": 8, "by DFT, until clearly higher": 3}, "in_PBE0-D3(BJ)": {"bonds_to_the_centre": [{"ligand": "Cl", "count": 2, "distances_Å": {"P–Cl": 2.034}, "bond_order": 1.05, "relaxed_force_constant_N_per_m": 269, "ligand's_intrinsic_charge_e": -0.21}], "angles_degrees": {"Cl–P–Cl": [102]}, "centre's_charge_e": {"intrinsic": 0.42, "Bader": 1.13}, "centre's_intrinsic_spin_population": 0.84, "dipole_moment_D": 0.57, "highest_filled_level_eV": -6.64, "orbital_gap_eV": 3.46, "zero_point_energy_kJ_per_mol": 7.6, "entropy_at_298_K_J_per_mol_K": 287, "strongest_harmonic_infrared_bands_[cm⁻¹,km/mol]": [[207, 1], [524, 145], [534, 38]], "atoms_Å": "P 0.000 0.000 0.000; Cl -0.631 -0.293 1.912; Cl 1.690 -1.129 -0.078"}}, {"species": "NHMe", "name": "methylaminyl radical", "formula": "CH4N", "smiles": "C[NH]", "spin": "doublet", "⟨S²⟩_in_ωB97M-V": 0.754}], "run_times": ["search over shapes, conformers and spins, with the learned potential OrbMol-v2, 3 runs (3 to 9 atoms): 11 to 36 s each on 4 vCPUs (AMD EPYC).", "PBE0-D3(BJ) relaxations and vibrations, in the DFT code, 3 runs (3 to 9 atoms): 23 to 99 s each on 4 vCPUs (AMD EPYC).", "single points in four functionals, with PBE0's charges and bond orders, in the DFT code, 3 runs (3 to 9 atoms): 11 to 59 s each on 4 vCPUs (AMD EPYC).", "CCSD(T) in a triple-zeta basis, and MP2 in a quadruple-zeta one, in the DFT code (9 atoms): 43 s on 8 vCPUs (AMD EPYC).", "CCSD(T) in a triple-zeta basis, and MP2 in a quadruple-zeta one, in the DFT code, 2 runs (3 to 6 atoms): 9 to 11 s each on 4 vCPUs (AMD EPYC).", "PBE0-D3(BJ) single points of the two unrelaxed fragments, in the DFT code (3 atoms): 8 s on 4 vCPUs (AMD EPYC)."]}